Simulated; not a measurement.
{"property": "adsorption energy", "adsorbate": "SiH2(NMe2)2", "adsorbate_name": "bis(dimethylamino)silane", "adsorbate_formula": "C4H14N2Si", "surface": "bare TiN(100)", "series": ["Adsorption of the dimethylaminosilanes on bare TiN(100), changing the number of amino groups", "Adsorption of the disubstituted silanes, SiH2X2, on bare TiN(100), changing the group X", "Adsorption of SiH2(NMe2)2 on the metals, nitrides and oxides that meet in selective deposition, changing the surface"], "definition": "The energy of the slab with one adsorbate, less those of the relaxed clean slab and the free adsorbate, so that a negative one means binding. It has no zero-point, thermal or spin–orbit term.", "method": "Plane-wave PAW DFT, with a dipole correction and Gaussian smearing of 0.2 eV, extrapolated to none. r²SCAN+rVV10 relaxed the slabs at a cutoff of 570 eV with a shifted 2×2 mesh, and their energies are single points with a Γ-centred 3×3 mesh. rev-vdW-DF2 and vdW-DF2 each relaxed the lowest structure and its references again, with no search of its own (so a looser form may be lower in it) and with the slab scaled to its own lattice, at 510 eV (570 for vdW-DF2). The free adsorbate is in a box, at Γ with 0.01 eV of smearing, relaxed from a conformer that the learned potential OrbMol chose. The DFT code's cutoffs are the middle of a smooth edge, and its single points have its search for lower electronic states. The slab's runs have no spin.", "slab": "The slab was cut from the bulk crystal, with 4 atomic layers. The lowest 2 are held at the bulk's places. Its cell has 52 Ti and 52 N, and one adsorbate on one side, which is 0.86 per nm².", "search": "The learned potential PET-MAD with D3 and another learned potential proposed poses from 240 starts and 48 further moves. DFT took a few steps in 8 trials, and went on to relax 1. The search was for the whole molecule, and didn't look for its reactions, whose products may lie much lower. Starts were put in contact, so a barrier may lie between the gas and a structure here.", "known_errors": "Against 5 measured energies of small molecules on RuO₂, IrO₂ and TiN, r²SCAN+rVV10 failed our check. It missed them by 0.47 eV on average (41% of their mean), mostly binding too strongly. The other methods' errors in the energies were 31% in rev-vdW-DF2, 17% in vdW-DF2 and 36% in RPBE. None of those adsorbates had Si. Against the RPA on its own structures, on Cu, Ru, Mo and TiN, r²SCAN+rVV10 bound molecules more strongly by 0.42 eV on average (44%, in 38 cases), and atoms and radicals by 0.45 eV (12%, in 17). rev-vdW-DF2 did so by 21% and 13%. In 70 random cases, two searches that were at least as thorough as this one differed by over 0.05 eV in five (by up to 1.2 eV, or about 50%), and in a sixth only one of them found a minimum with the molecule whole. So a lower structure is missed in a few per cent or more. In 25 cases, 1.3 to 2 times the area moved the energy by 0.02 eV on average (1%), and 0.19 at most. On ten metallic faces two more held layers moved CO's and O's energies by 0.06 eV on average (2%), and by 0.13 at most. ", "adsorption_energy_eV": {"r²SCAN+rVV10": -2.55, "rev-vdW-DF2": -2.2, "vdW-DF2": -1.46}, "agreement": "The 3 functionals agree on the sign. They span 1.09 eV, or 43% of r²SCAN+rVV10's value.", "log10_of_the_desorption_rate_per_s": {"about": "Only an estimate, which takes the binding energy for the barrier. Its prefactor of 1e16 per second is assumed, and could be off by two or three powers of ten. Each 0.1 eV of error in the energy is about another, and r²SCAN+rVV10 mostly binds too strongly, so the true rate is probably higher, and may lie outside the range. A reaction may come first.", "150 °C": {"r²SCAN+rVV10": -14, "range_over_the_functionals": [-14, -1]}, "300 °C": {"r²SCAN+rVV10": -6, "range_over_the_functionals": [-6, 3]}}, "in_r²SCAN+rVV10": {"geometry": {"about": "A bond here is a distance within 0.4 Å of the sum of two covalent radii, or 0.3 Å with H.", "binding": "Its Si is bonded to 1 N of the surface; 2 of its H are each bonded to 1 Ti of the surface; 2 of its N are each bonded to 1 Ti of the surface.", "bonds_to_the_surface": {"adsorbate Si (which had bonds to 2 H and 2 N) to surface N (which had bonds to 5 Ti)": {"ang": [1.75], "bond_index_ICOBI": [0.73]}, "adsorbate H (which had bonds to 1 Si) to surface Ti (which had 5 N among its neighbours)": {"ang": [2.03, 2.03], "bond_index_ICOBI": [0.17, 0.17]}, "adsorbate N (which had bonds to 2 C and 1 Si) to surface Ti (which had 5 N among its neighbours)": {"ang": [2.45, 2.45], "bond_index_ICOBI": [0.23, 0.23]}}, "height_of_its_lowest_Si_over_the_outermost_N_and_Ti_ang": 1.81, "its_most_changed_bonds_free_and_adsorbed_ang": {"Si–H": [[1.492, 1.598], [1.492, 1.598]], "Si–N": [[1.712, 1.815], [1.712, 1.815]], "C–N": [[1.446, 1.467], [1.446, 1.467], [1.448, 1.467], [1.448, 1.467]]}, "largest_move_in_the_slab_but_for_H_ang": {"Ti": 0.14}, "shortest_distance_to_its_periodic_images_ang": 3.84}, "parts_of_the_energy_eV": {"straining_the_slab": 0.39, "straining_the_adsorbate": 2.02, "between_its_periodic_images_without_the_slab": -0.01, "joining_the_two_in_those_shapes": -4.95}, "rVV10's_term_within_the_whole_eV": -0.78, "bader_charges_e": {"net_on_the_adsorbate's_atoms": 0.1, "at_its_closest_bonds_before_and_after": {"adsorbate Si (which had bonds to 2 H and 2 N)": [3.02, 3.04], "surface N (which had bonds to 5 Ti)": [-1.78, -2.07], "adsorbate H (which had bonds to 1 Si)": [-0.72, -0.7], "adsorbate N (which had bonds to 2 C and 1 Si)": [-1.54, -1.47]}}, "dipole_of_the_free_adsorbate_debye": 0.91, "work_function_clean_and_covered_eV": [2.78, 2.42], "d_band_centre_of_the_clean_site_from_the_fermi_level_eV": {"Ti": 0.83}, "structure": {"about": "In Å, from the slab's nearest atom, with z along the outward normal.", "cell_ang": [[10.77, 0.0, 0.0], [0.0, 10.77, 0.0], [0.0, 0.0, 27.0]], "adsorbate": ["Si 0.00 0.00 1.75", "H 1.57 0.31 1.85", "H -1.56 -0.31 1.85", "C 0.73 2.47 2.98", "N -0.33 1.69 2.33", "C -1.60 2.02 2.98", "H 0.75 2.28 4.06", "H 1.70 2.24 2.55", "H 0.54 3.54 2.83", "H -1.82 3.08 2.83", "H -2.41 1.44 2.55", "H -1.55 1.83 4.06", "C 1.61 -2.02 2.98", "N 0.33 -1.69 2.33", "C -0.72 -2.47 2.98", "H 1.82 -3.08 2.83", "H 2.42 -1.44 2.55", "H 1.56 -1.83 4.06", "H -1.70 -2.24 2.56", "H -0.74 -2.29 4.06", "H -0.53 -3.54 2.83"], "nearest_atoms_of_the_slab": ["N 0.00 0.00 0.00", "Ti 2.16 0.42 -0.09", "Ti -2.16 -0.42 -0.09", "Ti 0.43 -2.19 -0.07", "Ti -0.42 2.19 -0.07", "N 2.50 -1.67 -0.02", "N -2.50 1.67 -0.01", "N 1.67 2.50 -0.01", "N -1.67 -2.50 -0.01", "N 0.84 -4.16 0.04", "N -0.84 4.16 0.04", "N 4.15 0.84 0.03", "N -4.15 -0.83 0.03", "Ti -1.25 -4.58 -0.14", "Ti 1.25 4.58 -0.14", "Ti 2.92 -3.73 -0.14", "Ti -2.92 3.73 -0.14", "Ti 3.73 2.91 -0.15", "Ti -3.73 -2.91 -0.15", "Ti 4.58 -1.25 -0.15", "Ti -4.58 1.25 -0.15", "Ti 0.00 0.00 -2.12"]}}, "as_the_other_functionals_relaxed_it": {"rev-vdW-DF2": {"lattice_longer_by_percent": 0.1, "bond_from_its_Si_to_N_ang": 1.76}, "vdW-DF2": {"lattice_longer_by_percent": 2.5, "bond_from_its_Si_to_N_ang": 1.77}}, "orbital_levels_from_the_vacuum_eV": {"about": "An empty level within 1.2 eV of the vacuum is left out.", "r²SCAN+rVV10": {"free_adsorbate": {"highest_filled": -5.19}}}, "runs_below": "They are those on the slab with its adsorbate, and any that ran out of memory. The references' had like inputs, and are left out with their warnings. The first steps were stopped after six on purpose, which the DFT code can call a failure.", "run_times": ["relaxations with a learned potential, and not DFT (125 atoms): 41 s on one shared H100.", "search for poses with the learned potential PET-MAD-S 1.6.0 and D3 (125 atoms): 1,002 s on 16 vCPUs (Intel Xeon).", "r²SCAN+rVV10 first steps from several poses in the DFT code, 2 runs (125 atoms): 880 to 926 s each on 8 vCPUs (AMD EPYC).", "r²SCAN+rVV10 single point (125 atoms): 459 s on 16 vCPUs (AMD EPYC).", "run in the DFT code that needed more memory: 362 s on 8 vCPUs (AMD EPYC).", "rev-vdW-DF2 relaxation (125 atoms): 194 s on 8 vCPUs (Intel Xeon).", "rev-vdW-DF2 single point (125 atoms): 95 s on 16 vCPUs (AMD EPYC).", "vdW-DF2 relaxation (125 atoms): 314 s on 8 vCPUs (AMD EPYC).", "vdW-DF2 single point (125 atoms): 94 s on 16 vCPUs (AMD EPYC)."]}